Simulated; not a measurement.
{"step": "Ir(EtCp)(chd)* → Ir(cyclo[C(CH2CH2)CHCHCHCH])(chd)* + H*", "abbreviations": {"EtCp": "ethylcyclopentadienyl, C7H9", "chd": "1,3-cyclohexadiene, C6H8"}, "face": "Ir(100)", "about": "Part of a network of reactions for the thermal atomic layer deposition of Ir on itself. The slab was cut from the crystal at rev-vdW-DF2's lattice (a = 3.859 Å), and is 7.7 Å thick, with its lowest 60% of atoms held. In rev-vdW-DF2 its surface energy is 22% above that of the lowest face that was tried, (111). In rev-vdW-DF2's tests of this slab with Cl, CO and an adatom, a finer k-mesh than the energies' moved an energy of adsorption by up to 0.009 eV (0.5%), a wider cell (where the site was the same) by 0.02 eV (0.9%), and more held layers by 0.06 eV (3.3%), where the percentages are of those energies' mean size. This face is as it was cut. A real clean Ir(100) takes on a denser, nearly hexagonal top layer, which many adsorbates undo, and which wasn't calculated.", "method": "Plane-wave PAW DFT in our DFT code. rev-vdW-DF2 made the structures and vibrations, from starts that learned potentials proposed, and r²SCAN+rVV10, optB88-vdW and RPBE are single points on those structures. optB88-vdW is close kin to rev-vdW-DF2, so their agreement shows little, and RPBE has no dispersion, so it binds large fragments too weakly. A star marks what is adsorbed. Each fragment is alone in its cell on a clean face, where a film that grows is crowded and rough. Energies are electronic, with no zero-point energy unless they say so. The slab is Ir125, with its lowest 75 atoms held, in a cell of 1.86 nm² by 30 Å, with a dipole correction. Its k-mesh is 2×2 shifted for structures and 3×3 shifted for energies, which are extrapolated from a Gaussian smearing of 0.2 eV. Each energy had a search for lower electronic states. rev-vdW-DF2's also tested for a magnet, and the other methods have spin only where it found one. Wavenumbers are with the slab held still, so by the reduced mass the stretch of a bond to one of its atoms is too low, by up to about half where that atom is much the lighter. Reactants and products are each at their lowest found, and apart, from runs that aren't among those timed here. For a metal complex that any cycle doses, a whole silane, H2, O2, O3 and N2O, that is only among the forms in which it lands from the gas. Free molecules and solids were relaxed in rev-vdW-DF2 too, in cells and meshes of their own, and each method has one cutoff for them and the slab. Atoms count as bonded within 1.22 times the sum of their covalent radii plus 0.1 Å, and hollows of different stacking aren't told apart.", "search": "The learned potential PET-MAD began 18 scans and 40 guesses with the bonds half made, and refined the lowest, which it also tried at 24 other places. Another learned potential climbed from 32 copies of the lowest tops. DFT tried 4 of the lowest paths, and a lower one may exist. Moves between sites and conformers are taken to be faster than the step. One calculator jumped between all these structures, which is the likely cause of any warning on its trajectory's energy.", "known_errors": ["Against 15 barriers of small molecules on Ru, Rh, Ir and NiAl, derived from measurements (three are those of functionals that match molecular beams, one of them RPBE), the mean absolute error was 0.41 eV (46% of the mean size) in rev-vdW-DF2, 0.50 (55%) in r²SCAN+rVV10, 0.35 (39%) in optB88-vdW and 0.16 (18%) in RPBE. On average rev-vdW-DF2 put the 7 from the gas 0.56 eV (77%) too low, the 5 splittings on the surface 0.29 eV (31%) too low and the 3 recombinations 0.28 eV (22%) too high. In rev-vdW-DF2, 29 differences between them of over 0.2 eV (0.87 on average) were 58% off, and 86% had the right sign. So rev-vdW-DF2 missed our pass mark (0.2 eV and 25%, with differences under 50% off and 85% right in sign). RPBE met it. Trends between faces are barely tested. No measured case had a halogen, a precursor or a large ligand, or was on Mo or a silicide.", "In all 26 whole reactions that were checked against tabulated enthalpies (of metal halides, carbonyls and RuO₄), all four methods put the way from the gaseous precursor to the film too far uphill, by a mean 1.6 to 1.9 eV a molecule (47% to 57% of the mean size). Their spread doesn't show this error, and how it's shared among the steps is unknown.", "A random 162 steps were searched again on PET-MAD alone, about three times as hard and from another seed. In rev-vdW-DF2 its top was over 0.1 eV lower (about 14% of a typical barrier) in 24, and that much higher in 11. Only 10 of the lower ones were converged saddles that lead to the products, and those were at most 0.5 eV lower.", "As a test of the program alone, VASP made r²SCAN+rVV10 single points on the same structures for 1099 steps of smaller fragments without spin. Its barriers differed from our DFT code's by a mean 0.004 eV (0.6% of their mean size), and by at most 0.03."], "outcome": "The top is a saddle that was converged on DFT's forces, with a negative curvature along its mode. DFT relaxations from its two sides gave the structures before and after it. Those could stop at 0.05 eV/Å, so either may be a shelf and no true minimum.", "top_above_the_reactants_eV": {"r²SCAN+rVV10": 0.47, "optB88-vdW": 0.8, "RPBE": 1.13}, "top_above_the_free_molecule_eV": {"r²SCAN+rVV10": -1.5, "optB88-vdW": -0.9, "RPBE": 1.2, "signs": "differ, but only by RPBE's"}, "reaction_energy_eV": {"rev-vdW-DF2": -4.17, "r²SCAN+rVV10": -4.68, "optB88-vdW": -3.91, "RPBE": -2.42, "range": "2.26 eV, 60% of their mean size (0.77 eV without RPBE)", "signs": "agree"}, "rates": {"about": "By transition-state theory, at kT/h over the highest in free energy of the top and the two sides, with no tunnelling, diffusion or count of equivalent paths. Where two fragments meet, a constant is per site, and is to be multiplied by both coverages. The adsorbate's atoms vibrate harmonically on a rigid slab, with imaginary modes and those under 50 cm⁻¹ raised to that, which understates the entropy of what is loosely bound.", "°C": [200, 300, 400], "forward": {"rev-vdW-DF2_zero_point_change_to_the_top_eV": -0.2, "rev-vdW-DF2_prefactor_over_the_top_at_300_°C_per_s": "8.6e+11", "log10_rate_constant_per_s": {"rev-vdW-DF2": [7.8, 8.5, 9.1], "r²SCAN+rVV10": [9.0, 9.6, 10.0], "optB88-vdW": [5.5, 6.7, 7.5], "RPBE": [2.0, 3.8, 5.0], "range": [7.0, 5.8, 5.0], "range_without_RPBE": [3.5, 2.9, 2.5]}}, "backward": {"rev-vdW-DF2_zero_point_change_to_the_top_eV": -0.03, "rev-vdW-DF2_prefactor_over_the_top_at_300_°C_per_s": "1.1e+15", "log10_rate_constant_per_s": {"rev-vdW-DF2": [-35.5, -26.6, -20.3], "r²SCAN+rVV10": [-39.7, -30.0, -23.2], "optB88-vdW": [-34.9, -26.1, -19.9], "RPBE": [-22.6, -15.9, -11.2], "range": [17.1, 14.1, 12.0], "range_without_RPBE": [4.8, 3.9, 3.3]}}, "from_the_gas": {"about": "Of an ideal gas that is trapped at every collision, and then either leaves or takes this step, on 15 sites a nm².", "collisions_per_site_and_s_at_10_Pa": [4200.0, 3800.0, 3500.0], "log10_chance_per_collision": {"rev-vdW-DF2": [0.0, 0.0, 0.0], "r²SCAN+rVV10": [0.0, 0.0, 0.0], "optB88-vdW": [0.0, 0.0, 0.0], "RPBE": [-16.9, -14.9, -13.5], "range": [16.9, 14.9, 13.5], "range_without_RPBE": [0.0, 0.0, 0.0]}}}, "in_rev-vdW-DF2": {"apart": {"Ir(EtCp)(chd)*": "C to 1 Ir (×2)", "Ir(cyclo[C(CH2CH2)CHCHCHCH])(chd)*": "Ir to 4 Ir; C to 1 Ir (×8)", "H*": "H to 2 Ir"}, "along_the_path": {"before": {"eV_against_the_top_on_the_structures_mesh": -0.57, "parting_C2–H4_Å": 1.1, "bonded": "C to 1 Ir (×4)"}, "top": {"eV_against_the_top_on_the_structures_mesh": 0.0, "parting_C2–H4_Å": 1.42, "bonded": "C to 1 Ir (×5); H to 1 Ir"}, "after": {"eV_against_the_top_on_the_structures_mesh": -0.4, "parting_C2–H4_Å": 2.46, "bonded": "C to 1 Ir (×5); H to 2 Ir"}}, "at_the_top": {"bonds_to_the_slab_Å": {"C2–Ir(s)": [2.33], "H4–Ir(s)": [1.71], "C10–Ir(s)": [2.3], "C12–Ir(s)": [2.22], "C14–Ir(s)": [2.18], "C16–Ir(s)": [2.25]}, "own_bonds_Å": {"C2–C6": 1.53, "Ir1–C9": 2.19, "C6–C9": 1.51, "Ir1–C10": 2.3, "C9–C10": 1.48, "Ir1–C12": 2.33, "C10–C12": 1.5, "C12–C14": 1.51, "C9–C16": 1.48, "C14–C16": 1.5, "Ir1–C18": 2.11, "Ir1–C20": 2.13, "C18–C20": 1.44, "Ir1–C22": 2.13, "C20–C22": 1.44, "C22–C24": 1.51, "C24–C27": 1.54, "Ir1–C30": 2.12, "C18–C30": 1.44, "C27–C30": 1.52}, "bader_charge_e": 0.14, "bader_charges_e": {"Ir1": 0.49, "C2": -0.13, "C6": 0.06, "C9": -0.13, "C10": -0.18, "C12": -0.22, "C14": -0.12, "C16": -0.12, "C18": -0.09, "C20": -0.1, "C22": -0.06, "C24": 0.06, "C27": 0.06, "C30": -0.05}, "work_function_eV": {"clean": 5.81, "with_it": 4.16}, "d_band_centre_of_the_bonded_atoms_when_clean_eV": -2.03, "largest_move_of_a_slab_atom_Å": 0.11, "wavenumbers_cm-1": "723i 28 35 49 65 77 85 109 134 151 162 220 237 265 295 309 345 383 401 414 425 446 455 508 539 552 583 584 606 670 724 763 784 799 809 828 837 840 856 865 875 888 890 894 911 940 962 975 998 999 1006 1043 1046 1096 1101 1106 1123 1163 1168 1198 1209 1215 1224 1233 1246 1299 1309 1317 1336 1382 1385 1393 1395 1407 1435 1446 1740 2861 2916 2928 2938 2960 2961 2965 2973 2983 3020 3027 3034 3050 3054 3084 3097", "structure_Å": "Ir1 0.00 0.00 4.22; C2 1.49 3.72 2.38; H3 2.44 3.42 2.86; H4 1.84 2.91 1.27; H5 1.37 4.80 2.54; C6 0.29 2.94 2.89; H7 -0.64 3.39 2.47; H8 0.23 3.10 3.98; C9 0.28 1.46 2.60; C10 -0.92 0.68 2.23; H11 -1.94 0.96 2.52; C12 -0.50 -0.75 2.08; H13 -1.07 -1.58 2.52; C14 1.02 -0.78 2.04; H15 1.54 -1.57 2.60; C16 1.46 0.65 2.21; H17 2.44 0.85 2.65; C18 0.80 -0.01 6.17; H19 1.87 -0.01 6.33; C20 0.07 -1.24 5.96; H21 0.57 -2.21 5.93; C22 -1.30 -1.03 5.56; H23 -1.82 -1.90 5.16; C24 -2.18 -0.02 6.27; H25 -2.57 -0.47 7.20; H26 -3.05 0.18 5.64; C27 -1.39 1.27 6.56; H28 -1.91 2.14 6.12; H29 -1.32 1.47 7.65; C30 0.01 1.18 5.98; H31 0.56 2.12 5.94; Ir(s) 1.61 4.14 0.09; Ir(s) -1.14 1.36 0.04; Ir(s) -1.12 -1.37 0.03; Ir(s) 1.60 -1.37 0.03; Ir(s) 1.66 1.30 0.07"}}, "notes": ["Ir(EtCp)(chd)* is taken as it lands from the gas, with no full bond from its Ir to the slab. A form with one may be much lower, and may be the one in which it lands on another face.", "Whatever has over nine atoms other than H is in a wider cell than the rest. Each energy is taken against its own cell's clean slab."], "doubts": ["Some of these results are doubtful; see the notes after them."], "notes_on_the_results": {"doubts": ["Ir(cyclo[C(CH2CH2)CHCHCHCH])(chd)* has a ring that lies on the slab, and holds its Ir by only one carbon, so it's well on the way to splitting."]}, "run_times": ["a search for a fragment's poses with the learned potential PET-MAD (156 atoms): 2,145 s on 16 vCPUs (AMD EPYC).", "a search for a step's saddles with the learned potential PET-MAD (156 atoms): 1,830 s on 16 vCPUs (AMD EPYC).", "rev-vdW-DF2 search for a saddle and its ends in our DFT code, with the learned potential PET-MAD choosing the steps, 2 runs (156 atoms): 4,284 to 5,082 s each on 16 vCPUs (AMD EPYC, Intel Xeon).", "rev-vdW-DF2 relaxation of a slab in our DFT code (125 atoms): 186 s on 16 vCPUs (Intel Xeon).", "a run of our DFT code that needed more memory, 2 runs (125 to 156 atoms): 231 to 323 s each on 16 vCPUs (AMD EPYC).", "rev-vdW-DF2 single point on a slab in our DFT code, with a search for lower electronic states, 2 runs (125 to 156 atoms): 959 to 1,076 s each on 32 vCPUs (AMD EPYC, Intel Xeon).", "r²SCAN+rVV10 single point on a slab in our DFT code, with a search for lower electronic states, 2 runs (125 to 156 atoms): 1,051 to 1,122 s each on 16 vCPUs (Intel Xeon).", "optB88-vdW single point on a slab in our DFT code, with a search for lower electronic states, 2 runs (125 to 156 atoms): 213 to 517 s each on 16 vCPUs (AMD EPYC, Intel Xeon).", "RPBE single point on a slab in our DFT code, with a search for lower electronic states, 2 runs (125 to 156 atoms): 152 to 319 s each on 16 vCPUs (AMD EPYC, Intel Xeon).", "rev-vdW-DF2 single point on a slab in our DFT code, with a search for lower electronic states (125 atoms): 294 s on 16 vCPUs (Intel Xeon).", "searches for saddles and their ends with a learned potential, and not DFT (156 atoms): 14 s on one shared H100.", "rev-vdW-DF2 force constants of an adsorbate by finite differences in our DFT code, 6 runs (156 atoms): 1,449 to 6,269 s each on 16 vCPUs (AMD EPYC, Intel Xeon)."]}